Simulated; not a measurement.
{"formula": "MoS2", "space_group": "P6_3/mmc", "property": "point defect", "of": {"defect": "S vacancy"}, "method": {"name": "r²SCAN+rVV10 supercell at one k-point, searched from several starting structures in PBEsol, corrected for its size, and set against HSE06's band edges", "program": "VASP 6.6.1, with our DFT code for the band edges and the permittivity, our DFT code for the search for higher spins, and pydefect 0.10.1 for the correction", "known_error": "Seven anion vacancies' levels were 0.6 eV from measured ones on average; formation energies were 0.5 eV off for Schottky and Frenkel pairs, nearly all in halides, and a like calculation of neutral oxygen vacancies was 0.8 eV off."}, "notes": ["Charges from +2 to −2 were calculated, in a supercell of 54 atoms whose images lie 9.5 Å apart. There, at one mean-value k-point, away from Γ, VASP relaxed nine defect structures with PBEsol, and then, with r²SCAN+rVV10, the best at each charge that the defect held. A relaxation stops, often at its first step in the second functional, once it is predicted to gain under 4 meV more in the first or 8 meV in the second, and that gain is counted. One that runs out of steps may have up to 50 meV left. The size correction (after Kumagai and Oba) uses a static permittivity of 4.2 to 13.5 by axis.", "The remaining notes are on the crystal's structure and ground state.", "A crystal with this formula and space group has been made, but this one began from another, predicted structure, and needn't have the same arrangement of atoms.", "The gap in r²SCAN+rVV10 is typically 20 to 30% too narrow, by our tests."], "caution": "Some of these results are doubtful; see the notes after them.", "values": {"host_band_gap_eV": 1.75, "stable_charges": [0, -1, -2], "transition_levels": [{"charges": "0/-1", "above_valence_band_eV": 1.36, "below_conduction_band_eV": 0.38}, {"charges": "-1/-2", "above_valence_band_eV": 1.72, "below_conduction_band_eV": 0.03}], "formation_energy_with_fermi_level_at_valence_band_top_eV": {"0": 1.64, "-1": 3.0, "-2": 4.71}, "formation_energy_with_fermi_level_in_mid_gap_eV": 1.64, "growth_for_these_energies": {"favours_the_defect": "most", "chemical_potentials_from_elements_at_0_K_eV": {"S": -1.45}, "in_equilibrium_with": ["elemental Mo"]}, "opposite_growth": {"chemical_potentials_from_elements_at_0_K_eV": {"S": 0.0}, "in_equilibrium_with": ["elemental S"], "adds_to_formation_energy_eV": 1.45}, "unpaired_electrons": {"0": 0, "-1": 1, "-2": null}, "capture_of_a_carrier": {"charge_before": -1, "captures": "hole", "zero_phonon_line_eV": 1.36, "relaxation_energy_eV": 0.07, "mean_phonon_energy_meV": null, "huang_rhys_factor": null, "classical_barrier_to_nonradiative_capture_eV": null, "emission_peak_if_radiative_eV": 1.29, "emission_width_at_300_K_eV": 0.14}}, "structure": {"cell": {"a": 3.171, "c": 13.567}, "sites": [["Mo", "2c", "1/3", "2/3", 0.25], ["S", "4e", 0, 0, 0.1353]], "relaxed_in": "r²SCAN+rVV10", "starting_structure": "a calculated one from the Alexandria database"}, "ground_state": {"method": "r²SCAN+rVV10", "program": "our DFT code", "energy_above_hull_meV_per_atom": 24, "magnetic_order": "none"}, "notes_on_the_results": {"notes": ["The perfect crystal gains by a distortion that a defect or a carrier set off in another calculation, so it is probably unstable at 0 K, and these numbers are for the undistorted form.", "Aligned by the mean electrostatic potential, HSE06's valence-band top lies 0.28 eV below r²SCAN+rVV10's, and its conduction-band bottom 0.12 eV above r²SCAN+rVV10's, whose gap is 1.34 eV with the supercell's settings. Unless it is said below, a deep level stays put while those edges move, so its depth changes by that edge's shift.", "At a charge of 0, its 3 nearest Mo (at first 2.40 Å away) move about 0.05 Å inwards. At a charge of −1, with one unpaired electron and 80% of the atoms' spin on two Mo, its 3 nearest Mo (at first 2.40 Å away) move by under 0.05 Å on average. At a charge of −2, its 3 nearest Mo (at first 2.40 Å away) move by under 0.05 Å on average.", "Where a closed shell's last filled and first empty orbitals lay close in energy and were at least partly localised, our DFT code relaxed it in r²SCAN+rVV10 both without spin and as a triplet. For the charge of −2, where they lay 0.04 eV apart, the triplet was then relaxed in VASP too, and there it puts an electron into the conduction band, and so isn't counted as a state of the defect; its total energy is 0.12 eV lower than the closed shell's. With the true, wider gap the defect might hold such a triplet, so the spin at −2 is unsure in r²SCAN+rVV10. No state with opposed spins and no net moment was sought.", "At a charge of −1 the defect can capture a hole from the valence-band top, which frees 1.36 eV. The atoms then move, by 1.1 amu^½ Å in mass-weighted distance, and give 0.07 eV to phonons, so the emission peaks at 1.29 eV. They relax too little within the cell for the phonons' energy to be told from noise, but by a classical estimate the band is 0.14 eV wide at half its height at 300 K. As it came, that energy is 28 meV, for a Huang–Rhys factor of 2.4, which is only for information. The two states' parabolas cross 6.0 eV up, which is the classical barrier to capture without light. Any error in HSE06's gap passes into these energies. With so little relaxation the barrier can't be told from noise either. In our tests in GaN, this method's emission peaks were 0.15 to 0.9 eV too low.", "That near the conduction-band bottom, and at so high a charge, (−1/−2) may not lie in the gap at all, given the error of the correction for the cell's size.", "The level (−1/−2) lies inside r²SCAN's own conduction band, and would leave the gap if it moved with that edge to HSE06's.", "The remaining notes are on the crystal's structure and ground state.", "The crystal lies 24 meV per atom above another structure of this formula, a measured one (COD 1531960) in space group P6_3/mmc too but with its atoms arranged differently."]}, "run_times": {"this_property": ["Our DFT code, r²SCAN single point, 2 runs (6 atoms): 5 s (98 k-points) and 6 s (432 k-points) on 4 vCPUs (AMD EPYC).", "Our DFT code, r²SCAN single point with band energies, 4 runs (6 atoms): from 4 s (98 k-points, bands at 16 k-points) to 6 s (98 k-points, bands at 67 k-points) on 4 vCPUs (AMD EPYC), summing to 20 s.", "Our DFT code, HSE06 single point with band energies (6 atoms, 162 k-points, bands at 1 k-point): 23 s on 16 vCPUs (AMD EPYC).", "Our DFT code, r²SCAN DFPT Γ-point phonons, permittivity and Born charges with their ground state (6 atoms, 162 k-points, further k-points of its own for the field's response): 35 s on 4 vCPUs (AMD EPYC).", "pydefect, finite-size charge corrections, 12 runs: 2 to 3 s each on 4 vCPUs, summing to 26 s.", "Our DFT code, r²SCAN+rVV10 relaxation of a supercell's atoms, to compare its spins, 2 runs (53 atoms, 1 k-point): 86 s (2 steps) and 5.2 min (spin-polarised, 3 steps) on 4 vCPUs (Intel Xeon).", "Its runs, timed or not, include those on the perfect crystal, and any on an element, but not those behind its hull of competing phases."]}}